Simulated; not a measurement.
{"formula": "SrAgAu4", "space_group": "F-43m", "property": "Mössbauer parameters", "of": {"nucleus": "197Au"}, "method": {"name": "r²SCAN", "program": "dft", "known_error": "Those of linear gold(I) were 11 to 38% too small, and those of square-planar gold(III) up to 1.9 mm/s off, most of all where the measured one is near zero."}, "notes": ["Spin–orbit coupling is left out, which can move the gradients at and beside Au. In our tests it moved some heavy elements' by next to nothing, and Bi's in Bi₂Se₃ by over half."], "values": {"sites": {"Au": {"isomer_shift_mm_per_s": null, "quadrupole_splitting_mm_per_s": -2.88, "Vzz_1e21_V_per_m2": -27.2, "asymmetry": 0, "Vzz_axis": "along ⟨111⟩"}}}, "structure": {"cell": {"a": 7.907}, "sites": [["Sr", "4a", 0, 0, 0], ["Ag", "4c", 0.25, 0.25, 0.25], ["Au", "16e", 0.6244, 0.6244, 0.6244]], "relaxed_in": "r²SCAN", "starting_structure": "a calculated one from the Alexandria database"}, "ground_state": {"method": "r²SCAN", "program": "dft", "energy_above_hull_meV_per_atom": 21, "magnetic_order": "none"}, "notes_on_the_results": {"notes": ["The parameters are for atoms at rest. Velocities are for the γ ray of 77.3 keV. The splitting has the sign of eQVzz, for the ground level's tabulated quadrupole moment Q of +547 mb (Stone, IAEA, INDC(NDS)-0833, 2021).", "At Au the isomer shift comes out as +1.99 mm/s.", "By Löwdin's projections in the DFT code, Au's d orbitals hold 9.71 electrons, and dxy + dx²−y² − (dxz + dyz)/2 − dz² is +0.04, with z along the axis of Vzz. These counts move charge from anions to cations, so they compare only between sites with like neighbours, and to about 0.03 electron. A positive imbalance makes Vzz more positive, but uneven p orbitals, which aren't counted, often outweigh it.", "The isomer shift is against a source in Pt, from the density at the nucleus by a straight line that is fitted to the measured shifts of 12 sites. It misses those by nearly a fifth of their range, so the shift isn't given as a value."]}, "run_times": {"this_property": ["r²SCAN single point with electric field gradients (6 atoms, 15×15×15 k-mesh): 55 s on 4 vCPUs (Intel Xeon).", "r²SCAN single point with electric field gradients on a coarser k-mesh as a check (6 atoms, 12×12×12 k-mesh): 66 s on 4 vCPUs (Intel Xeon).", "r²SCAN single point (6 atoms, 9×9×9 k-mesh): 13 s on 4 vCPUs (AMD EPYC).", "Together these used 8.9 vCPU-minutes."]}}